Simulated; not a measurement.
{"material": "amorphous SnO₂", "defect": "interstitial H", "method": "These results are calculated by density functional theory, in the hybrid HSE06 unless a key names another functional. The film is modelled by 6 periodic cells, with no surface, which were chosen from 8 for a low energy and a wide gap. First the learned potential PET-MAD-S 1.6 quenched them from the melt at about 60 K/ps, with springs to keep hot anions from pairing. r²SCAN then aged each by keeping whichever of over 100 local disturbances lowered it, and r²SCAN+rVV10 relaxed it to zero stress. Plain r²SCAN then relaxed its atoms once more. Each site is a random hollow of a cell. The film only relaxes about the defect, and isn't melted or annealed with it, so an impurity that was there during growth may be bonded otherwise. The search can move the defect by a bond or more, and to another place at each charge. Our plane-wave PAW DFT code relaxed each charge at fixed volume and spin, first in r²SCAN (500 eV) from distorted starts and from the neighbouring charges' structures, and then in HSE06 (450 eV) from the best of those, at the k-point (¼, ¼, ¼), with Γ too for the band edges. Spin–orbit coupling and zero-point motion are left out. Charged cells have Kumagai and Oba's correction, and vertical levels that of Gake et al., both in our own code, with the film's dielectric constants from perturbation theory in r²SCAN, at Γ in one to three of its cells.", "known_error": "In our tests, mostly on vacancies, H and main-group guests in oxides and nitrides, a site's thermodynamic level in HSE06 moved by 0.05 eV in VASP at the same structures (root mean square), by 0.2 in a cell four times as large, and by 0.2 with 60% more starts, which moved a mean of six sites by 0.1. Most hardly moved, and a few by 1 eV or more. Those starts moved HSE06's vertical levels by 0.4 eV, and formation energies in both HSE06 and r²SCAN by 0.2, apart from two sites in Si₃N₄. Where we compared them, HSE06's gaps of such cells lay from about 1.5 eV under measured ones (SiO₂ and AlN) to about 1 over (Nb₂O₅), so whether a level near an edge is in a real film's gap isn't settled.", "check_against_measurements": "In HSE06, eleven vertical levels in amorphous oxides were 0.9 eV from measured absorption, photoemission and detrapping energies (root mean square), which misses our bar of 0.6, though an absorption also has the attraction that these leave out. The error in a change was 1.2 eV, against 2.1 for predicting none. HSE06's thermodynamic levels in two silicate glasses failed against redox potentials in melts: under 80% of pairs were in order, and changes were worse than predicting none. A melt compensates each charge and these cells don't, and the errors follow the defect's charge, by about 1 eV for each unit.", "definitions": "A level is the Fermi level at which two relaxed charges are equal in energy, whatever barrier lies between them. A vertical level keeps the atoms of its first charge, and has no attraction between electron and hole. Each method's edges are its own highest filled and lowest empty levels of the same cell with nothing added. They can be tail states, and they and the film's own traps can lie on the miscoordinated atoms that a fast quench leaves. U is the level at which a charge gains an electron less that at which it loses one. It is given only at sites where every carrier is on or beside the defect, so its mean needn't be the difference of the mean levels. A carrier counts as spread if under about half of it lies in a sphere of 15 atoms' volume. So small a cell can't hold a shallow, hydrogen-like state. A state with no unpaired electron is spin-restricted. Each method has its own state of each charge, which is the lowest that it found, except that one with a spread carrier has to be 0.7 eV lower to count, and one with a carrier trapped elsewhere 0.5 eV. Charges that weren't tried can be lower, as the film itself can trap further carriers. A bond is any contact within 0.45 Å of the covalent radii's sum that no third atom bridges at over 80°. Formation energies have the Fermi level at the method's own valence edge, and exchange atoms with H₂ molecules. They leave out what the glass itself gained, where undoing the defect shows a gain. An atom's spin or share is that in its Voronoi cell.", "charges_tried": ["+1", "0", "−1"], "site": "2 of 6", "place_angstrom": [8.6, 7.29, 3.17], "the_host_cells_atoms_by_number_of_bonds_in_r2scan": {"O": {"2": 4, "3": 56, "4": 10}, "Sn": {"5": 3, "6": 23, "7": 9}}, "structure_before_relaxing_made_from_the_r2scan_host": {"lattice_angstrom": [[10.684, 0.079, 0.091], [0.08, 10.885, -0.534], [0.09, -0.547, 10.943]], "positions_angstrom": {"O1": [8.54, 5.95, 9.54], "O2": [9.64, 9.65, 10.54], "O3": [2.0, 9.59, 6.61], "O4": [3.53, 5.63, 8.74], "O5": [5.87, 1.41, 10.62], "O6": [6.85, 0.11, 1.26], "O7": [3.87, 0.98, 1.04], "O8": [8.91, 6.04, 1.43], "O9": [4.25, 3.49, 10.02], "O10": [4.95, 7.93, 4.09], "O11": [1.84, 1.67, 6.07], "O12": [7.99, 8.51, 0.15], "O13": [8.83, 10.23, 6.67], "O14": [2.06, 0.23, 3.37], "O15": [10.3, 2.63, 3.07], "O16": [9.16, 7.64, 7.23], "O17": [1.13, 5.46, -0.35], "O18": [10.37, 3.08, 8.44], "O19": [6.33, 6.54, 7.89], "O20": [7.32, 1.77, 6.34], "O21": [7.61, 7.57, 5.33], "O22": [5.47, 6.43, 10.62], "O23": [8.42, 0.75, 9.79], "O24": [5.09, 8.65, 7.17], "O25": [8.56, 5.65, 3.9], "O26": [0.25, 7.4, 5.25], "O27": [2.28, 2.73, 3.47], "O28": [2.45, 8.67, 4.12], "O29": [8.01, 2.98, 4.08], "O30": [2.71, 10.86, 9.08], "O31": [10.23, 0.19, 2.75], "O32": [5.16, 9.18, 9.87], "O33": [7.83, -0.03, 3.62], "O34": [2.99, 7.88, 9.74], "O35": [8.17, 4.74, 6.55], "O36": [3.17, 7.04, 6.53], "O37": [9.96, 8.47, 2.33], "O38": [4.56, 3.54, 1.83], "O39": [2.04, 3.08, 0.85], "O40": [3.33, 5.92, 1.43], "O41": [6.21, 5.95, 1.94], "O42": [7.56, 8.81, 8.74], "O43": [4.84, 2.38, 5.44], "O44": [2.49, 4.12, 6.51], "O45": [5.7, 3.92, 7.39], "O46": [1.6, 10.46, 0.39], "O47": [0.34, 8.66, 8.39], "O48": [0.48, 5.07, 2.32], "O49": [5.03, 0.73, 3.43], "O50": [10.56, 10.27, 4.71], "O51": [9.55, 3.29, 11.33], "O52": [2.69, 5.81, 3.93], "O53": [1.7, 7.96, 1.78], "O54": [6.39, -0.06, 8.2], "O55": [0.21, 0.35, 8.24], "O56": [5.79, 5.1, 4.61], "O57": [9.85, 1.99, 6.09], "O58": [2.15, 2.53, 8.98], "O59": [0.2, 1.68, 0.08], "O60": [10.86, 7.25, 10.48], "O61": [7.4, 2.97, 1.64], "O62": [6.3, 10.06, 5.16], "O63": [7.15, 8.34, 2.58], "O64": [0.75, 5.83, 7.62], "O65": [4.14, 1.62, 8.04], "O66": [10.81, 4.8, 5.43], "O67": [3.81, -0.05, 5.98], "O68": [7.86, 2.95, 8.66], "O69": [4.33, 9.07, 1.82], "O70": [6.73, 4.84, -0.43], "Sn71": [3.39, 7.47, 2.79], "Sn72": [6.72, -0.47, 10.16], "Sn73": [9.26, 6.26, 5.73], "Sn74": [3.28, 1.38, 4.55], "Sn75": [2.43, 4.4, 2.45], "Sn76": [11.27, 3.11, 10.31], "Sn77": [6.7, 6.65, 3.78], "Sn78": [5.98, 9.79, 3.19], "Sn79": [-0.05, 9.17, 6.4], "Sn80": [3.5, 9.87, 0.16], "Sn81": [9.11, 4.2, 2.53], "Sn82": [7.84, 2.51, 10.61], "Sn83": [1.68, 6.39, 9.24], "Sn84": [3.55, 2.18, -0.57], "Sn85": [7.34, 6.72, 0.41], "Sn86": [6.68, 3.61, 5.5], "Sn87": [8.7, 9.86, 1.45], "Sn88": [0.61, 3.25, 6.6], "Sn89": [1.08, 1.45, 1.98], "Sn90": [4.81, 7.34, 8.83], "Sn91": [10.78, 6.82, 1.3], "Sn92": [2.24, 0.61, 7.71], "Sn93": [4.94, 5.12, 0.56], "Sn94": [7.27, 4.88, 8.37], "Sn95": [0.85, 9.46, 3.05], "Sn96": [3.68, 8.76, 5.74], "Sn97": [0.62, 10.27, 9.58], "Sn98": [3.81, 3.76, 8.0], "Sn99": [8.89, 1.33, 7.81], "Sn100": [5.7, 1.81, 1.82], "Sn101": [1.74, 5.98, 5.78], "Sn102": [5.56, 0.88, 6.69], "Sn103": [9.27, 7.87, 9.33], "Sn104": [7.16, 8.94, 6.75], "Sn105": [9.19, 1.29, 4.32], "H106": [8.6, 7.29, 3.17]}}, "gap_in_hse06_ev": 2.18, "gap_in_r2scan_ev": 1.09, "levels": [{"charges": "+1/0", "above_valence_edge_in_hse06_ev": null, "below_conduction_edge_in_hse06_ev": null, "notes_on_hse06": ["Here there is no value, as a carrier is spread over the cell at charge 0."]}, {"charges": "0/−1", "above_valence_edge_in_hse06_ev": null, "below_conduction_edge_in_hse06_ev": null, "notes_on_hse06": ["Here there is no value, as a carrier is spread over the cell at charge 0 and −1."]}], "states_in_hse06": [{"charge": "+1", "unpaired_electrons": 0, "carriers": "on or beside the defect", "lowest_of_the_charges_tried_at_fermi_levels": "throughout the gap", "formation_energy_in_hse06_ev": -3.2, "formation_energy_in_r2scan_ev": -2.31, "correction_included_in_hse06_ev": 0.15, "bonds_of_the_added_H": "O at 0.97 Å", "unpaired_electrons_tried_in_either_method": [0], "starts": {"HSE06": 1, "r²SCAN": 19}, "largest_force_ev_per_angstrom": 0.026, "relaxed_positions_of_atoms_that_moved_over_0.15_angstrom": {"O37": [9.81, 8.47, 2.37], "O53": [1.54, 7.93, 1.87], "Sn87": [8.7, 10.05, 1.31], "Sn91": [10.81, 6.69, 1.21], "H106": [9.07, 8.16, 2.93]}}, {"charge": "0", "unpaired_electrons": 1, "carriers": "some spread over the cell", "bonds_of_the_added_H": "O at 0.98 Å", "atoms_with_most_spin": [{"atom": "Sn100", "spin": 0.04, "from_the_added_atom_angstrom": 5.9, "bonds": "O at 2.06, O at 2.06, O at 2.09, O at 2.14, O at 2.15, O at 2.15 Å"}], "unpaired_electrons_tried_in_either_method": [1], "starts": {"HSE06": 2, "r²SCAN": 14}, "largest_force_ev_per_angstrom": 0.022, "relaxed_positions_of_atoms_that_moved_over_0.15_angstrom": {"O37": [9.8, 8.47, 2.37], "O53": [1.54, 7.93, 1.87], "Sn87": [8.71, 10.05, 1.31], "Sn91": [10.81, 6.69, 1.21], "H106": [9.06, 8.15, 2.91]}}, {"charge": "−1", "unpaired_electrons": 0, "carriers": "some spread over the cell", "bonds_of_the_added_H": "O at 0.98 Å", "unpaired_electrons_tried_in_either_method": [0], "starts": {"HSE06": 1, "r²SCAN": 10}, "largest_force_ev_per_angstrom": 0.018, "relaxed_positions_of_atoms_that_moved_over_0.15_angstrom": {"O37": [9.8, 8.46, 2.37], "O53": [1.54, 7.93, 1.87], "Sn87": [8.71, 10.06, 1.3], "Sn91": [10.82, 6.69, 1.21], "H106": [9.04, 8.15, 2.89]}}]}